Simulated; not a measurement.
{"series": "Reduction of M(III) with 1 × oxalate, at a net charge of +1, to M(II), with no proton", "what_changes": "the element M", "about": "These values are gathered from the members' own records, and the series may have further members that aren't given here. A pair of members is compared in the methods that have both. The methods disagree on it if two put it in opposite orders, each by more than any stated margin, and it's otherwise too close to tell if one is within that margin. Signs are counted likewise. A percentage is null where the mean size is within the margin. Agreement between methods doesn't show that they're right.", "quantities": [{"quantity": "standard potential against the hydrogen electrode, in V, with 12 outer waters", "methods_and_checks": ["Single points in def2-TZVPD and SMD water, with any CCSD(T) in a local approximation (DLPNO) and near its basis limit, on B3LYP-D4's structures and vibrations of the lowest forms that a learned potential proposed, at 25 °C. Any CCSD(T) has ωB97M-V's outer waters. All methods share their arrangements, which scatter by about 6 kJ/mol a solute, so small differences between members may be chance. Against 76 potentials that were measured, or follow from measured constants, ωB97M-V's values with 12 outer waters were 0.20 V off on average (34% of their mean size), with a mean error of +0.12. The other methods' average misses were: PBE0-D3(BJ) 0.19, r²SCAN-D4 0.31, CCSD(T) 0.08 (on 12). Between like-charged cases that differ only in the ion or the ligand, the 104 changes were off by 35% of their measured mean size, and 96% of the 83 of 0.2 V or more had the right sign. Within one oxidation state, the 46 changes were off by 14% of their measured mean size, and 100% of the 35 of 0.2 V or more had the right sign. The check of ωB97M-V, whose marks were 0.3 V, 50% and 85%, was passed."], "members": [{"member": "Fe", "note": "[Fe(C₂O₄)(H₂O)₄]⁺ + e⁻ ⇌ [Fe(C₂O₄)(H₂O)₄].", "ωB97M-V": 0.81, "PBE0-D3(BJ)": 0.66, "r²SCAN-D4": 0.07}, {"member": "Co", "note": "[Co(C₂O₄)(H₂O)₄]⁺ + e⁻ ⇌ [Co(C₂O₄)(H₂O)₄].", "ωB97M-V": 1.53, "PBE0-D3(BJ)": 1.78, "r²SCAN-D4": 0.77}, {"member": "Ru", "note": "[Ru(C₂O₄)(H₂O)₄]⁺ + e⁻ ⇌ [Ru(C₂O₄)(H₂O)₄].", "ωB97M-V": -0.03, "PBE0-D3(BJ)": -0.24, "r²SCAN-D4": -0.52}], "agreement": {"margin": 0.05, "all methods": {"on_each_member's_sign": {"agree": 2, "disagree": 0, "too_close_to_tell": 1}, "on_each_pair's_order": {"agree": 3, "disagree": 0}}, "PBE0-D3(BJ) against ωB97M-V": {"on_each_member's_sign": {"agree": 2, "disagree": 0, "too_close_to_tell": 1}, "on_each_pair's_order": {"agree": 3, "disagree": 0}, "mean_difference": -0.0367, "mean_absolute_difference_as_percent_of_the_mean_size": 25.7, "mean_absolute_difference_in_changes_between_members_as_percent_of_their_mean_size": 29.5}, "r²SCAN-D4 against ωB97M-V": {"on_each_member's_sign": {"agree": 2, "disagree": 0, "too_close_to_tell": 1}, "on_each_pair's_order": {"agree": 3, "disagree": 0}, "mean_difference": -0.663, "mean_absolute_difference_as_percent_of_the_mean_size": 84.0, "mean_absolute_difference_in_changes_between_members_as_percent_of_their_mean_size": 17.3}}}, {"quantity": "standard potential against the hydrogen electrode, in V, with no outer waters", "methods_and_checks": ["Single points in def2-TZVPD and SMD water, with any CCSD(T) in a local approximation (DLPNO) and near its basis limit, on B3LYP-D4's structures and vibrations of the lowest forms that a learned potential proposed, at 25 °C. Each species' form was chosen by ωB97M-V, allowing for outer waters, and so needn't be its lowest without them, or in another method. Against 76 potentials that were measured, or follow from measured constants, ωB97M-V's values with no outer waters were 0.47 V off on average (83% of their mean size), with a mean error of +0.43. The other methods' average misses were: PBE0-D3(BJ) 0.36, r²SCAN-D4 0.27, LC-ωPBE-D3(BJ) 0.44, CCSD(T) 0.29 (on 12). Between like-charged cases that differ only in the ion or the ligand, the 104 changes were off by 29% of their measured mean size, and 99% of the 83 of 0.2 V or more had the right sign. Within one oxidation state, the 46 changes were off by 18% of their measured mean size, and 100% of the 35 of 0.2 V or more had the right sign. The check of ωB97M-V, whose marks were 0.3 V, 50% and 85%, was missed."], "members": [{"member": "Fe", "note": "[Fe(C₂O₄)(H₂O)₄]⁺ + e⁻ ⇌ [Fe(C₂O₄)(H₂O)₄].", "ωB97M-V": 1.22, "PBE0-D3(BJ)": 0.88, "r²SCAN-D4": 0.36, "LC-ωPBE-D3(BJ)": 1.19}, {"member": "Co", "note": "[Co(C₂O₄)(H₂O)₄]⁺ + e⁻ ⇌ [Co(C₂O₄)(H₂O)₄].", "ωB97M-V": 1.99, "PBE0-D3(BJ)": 1.96, "r²SCAN-D4": 1.04, "LC-ωPBE-D3(BJ)": 1.82}, {"member": "Ru", "note": "[Ru(C₂O₄)(H₂O)₄]⁺ + e⁻ ⇌ [Ru(C₂O₄)(H₂O)₄].", "ωB97M-V": 0.47, "PBE0-D3(BJ)": 0.12, "r²SCAN-D4": -0.14, "LC-ωPBE-D3(BJ)": 0.17}], "agreement": {"margin": 0.05, "all methods": {"on_each_member's_sign": {"agree": 2, "disagree": 1}, "on_each_pair's_order": {"agree": 3, "disagree": 0}}, "PBE0-D3(BJ) against ωB97M-V": {"on_each_member's_sign": {"agree": 3, "disagree": 0}, "on_each_pair's_order": {"agree": 3, "disagree": 0}, "mean_difference": -0.24, "mean_absolute_difference_as_percent_of_the_mean_size": 19.6, "mean_absolute_difference_in_changes_between_members_as_percent_of_their_mean_size": 21.1}, "r²SCAN-D4 against ωB97M-V": {"on_each_member's_sign": {"agree": 2, "disagree": 1}, "on_each_pair's_order": {"agree": 3, "disagree": 0}, "mean_difference": -0.807, "mean_absolute_difference_as_percent_of_the_mean_size": 65.8, "mean_absolute_difference_in_changes_between_members_as_percent_of_their_mean_size": 22.4}, "LC-ωPBE-D3(BJ) against ωB97M-V": {"on_each_member's_sign": {"agree": 3, "disagree": 0}, "on_each_pair's_order": {"agree": 3, "disagree": 0}, "mean_difference": -0.167, "mean_absolute_difference_as_percent_of_the_mean_size": 13.6, "mean_absolute_difference_in_changes_between_members_as_percent_of_their_mean_size": 17.8}}}]}